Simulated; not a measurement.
{"formula": "CeMgS3", "space_group": "P2_1/m", "property": "effective masses", "method": {"name": "r²SCAN without spin–orbit coupling or phonons, as the bare bands' conductivity masses, averaged over each edge's carriers at 300 K", "program": "The DFT code and BoltzTraP2 26.3.1"}, "notes": ["A carrier's mass is the harmonic mean over directions.", "The distance to the next band is the least at one k-point, among the states within 0.1 eV of the edge.", "A density-of-states mass gives the effective density of states at 300 K, and can lie under the conductivity mass where a band isn't parabolic.", "Values are capped at 50 mₑ. A heavier mass is only rough, and the interpolation's noise can make it far too light.", "Coordinates of k are in the reciprocal axes of the conventional cell.", "The remaining notes are on the crystal's structure and ground state.", "r²SCAN leaves the 4f electron of trivalent Ce at the Fermi level, which can make an insulator a metal. A partly filled 4f shell has several states in r²SCAN, and a calculation can end in one that is up to 0.1 eV per atom above the lowest."], "caution": "Some of these results are doubtful; see the notes after them.", "values": {"electron_mass_mₑ": "over 50", "electron_masses_by_direction_mₑ": {"along b": 40, "at 5° from c": "over 50", "at 5° from the normal to the bc plane": "over 50"}, "electron_density_of_states_mass_mₑ": 40, "effective_density_of_conduction_states_at_300_K_per_cm3": 6.3e+21, "conduction_bottom_at": "near k = (0.5, 0.2, −0.49)", "distance_to_the_next_conduction_band_eV": 0.0, "hole_mass_mₑ": 0.41, "hole_masses_by_direction_mₑ": {"at 10° from [10−1]": 0.25, "along b": 0.51, "at 12° from [101]": 0.78}, "hole_density_of_states_mass_mₑ": 0.42, "effective_density_of_valence_states_at_300_K_per_cm3": 6.9e+18, "valence_top_at": "Γ", "distance_to_the_next_valence_band_eV": 0.81}, "structure": {"cell": {"a": 7.324, "b": 3.841, "c": 7.621, "beta": 96.2}, "sites": [["Ce", "2e", 0.1283, 0.25, 0.2709], ["Mg", "2e", 0.6376, 0.25, 0.1618], ["S", "2e", 0.1172, 0.25, 0.8801], ["S", "2e", 0.5975, 0.25, 0.8255], ["S", "2e", 0.8077, 0.25, 0.4698]], "relaxed_in": "r²SCAN", "starting_structure": "a calculated one from the Alexandria database"}, "ground_state": {"method": "r²SCAN", "program": "dft", "energy_above_hull_meV_per_atom": 74, "magnetic_order": "none"}, "notes_on_the_results": {"notes": ["Electrons, whose edge lies at a point near k = (0.5, 0.2, −0.49): 39.8 mₑ along b, 53 at 5° from c and 160 at 5° from the normal to the bc plane, with a harmonic mean of 60. Their density-of-states mass, with all bands and valleys, is 39.7 mₑ. At the edge's own wavevector, the next band lies 0.07 eV higher. Among the states within 0.1 eV of the edge, that vertical distance falls to zero.", "The gap of these bands, 0.14 eV, is well under HSE06's with spin–orbit coupling, 0.71, so a light band's mass is probably too light.", "The conduction band may be cerium's 4f, which r²SCAN misplaces.", "The remaining notes are on the crystal's structure and ground state.", "In r²SCAN, a gap as narrow as this crystal's is often half the real one, or less.", "Its Ce comes out tetravalent, with no moment, which is doubtful in a compound without N, O, F or Cl: in our tests Ce was trivalent in all 30 such compounds that had a gap and a measured structure, though most of their formulas ask for that. So the real crystal, if it exists, may have moments on Ce, and then a narrower gap or none, whatever the method's usual error."], "on_the_method": {"known_error": "We have no test on bands as narrow as its electrons', whose masses depend strongly on the functional, and whose real carriers often hop as small polarons."}}, "run_times": {"this_property": ["r²SCAN single point with band energies, 6 runs (10 atoms, 120 k-points): from 8 s (bands at 77 k-points) to 25 s (bands at 320 k-points) on 16 vCPUs (Intel Xeon), summing to 87 s.", "r²SCAN single point with band energies (10 atoms, 120 k-points, bands at 1 k-point): 16 s on 4 vCPUs (Intel Xeon).", "BoltzTraP2, band interpolation and Boltzmann transport (10 atoms, 15 bands, 560 irreducible k-points): 35 s on 4 vCPUs (AMD EPYC).", "Together these used 27 vCPU-minutes."]}}